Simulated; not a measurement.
{"formula": "HfO2", "space_group": "Pca2_1", "property": "point defect", "of": {"defect": "interstitial Ar"}, "method": {"name": "r²SCAN supercell at one k-point, searched from several starting structures in PBEsol, corrected for its size, and set against HSE06's band edges, with the energies of the states that are stable or nearly so from a larger supercell of 192 atoms", "program": "VASP 6.6.1, with our DFT code for the band edges and the permittivity, and pydefect 0.10.1 for the correction", "known_error": "This sort of defect wasn't checked systematically, but donors' levels deeper than 0.1 eV were 0.4 eV from measured ones on average, and anion vacancies' 0.6 eV; formation energies were 0.5 eV off for Schottky and Frenkel pairs, nearly all in halides, and a like calculation of neutral oxygen vacancies was 0.8 eV off; those tests had no larger supercell."}, "notes": ["Charges from +4 to −2 were calculated, in a supercell of 96 atoms whose images lie 10.5 Å apart. There, at one mean-value k-point, away from Γ, VASP relaxed 33 defect structures with PBEsol, and then, with r²SCAN, the best at each charge that the defect held. A relaxation stops, often at its first step in the second functional, once it is predicted to gain under 4 meV more in the first or 8 meV in the second, and that gain is counted. One that runs out of steps may have up to 50 meV left. The size correction (after Kumagai and Oba) uses a static permittivity of 19 to 24 by axis.", "The remaining notes are on the crystal's structure and ground state.", "The gap in r²SCAN is typically 20 to 30% too narrow, by our tests."], "caution": "Some of these results are doubtful; see the notes after them.", "structure": {"cell": {"a": 5.247, "b": 5.031, "c": 5.06}, "sites": [["Hf", "4a", 0.0325, 0.233, 0], ["O", "4a", 0.133, 0.43, 0.3602], ["O", "4a", 0.2321, 0.9611, 0.7499]], "relaxed_in": "r²SCAN", "starting_structure": "a calculated one from the Materials Project"}, "values": {"host_band_gap_eV": 6.08, "stable_charges": [4, 3, 2, 0, -1, -2], "transition_levels": [{"charges": "+4/+3", "above_valence_band_eV": 0.12, "below_conduction_band_eV": 5.96}, {"charges": "+3/+2", "above_valence_band_eV": 0.9, "below_conduction_band_eV": 5.19}, {"charges": "+2/0", "above_valence_band_eV": 1.36, "below_conduction_band_eV": 4.73}, {"charges": "0/-1", "above_valence_band_eV": 4.97, "below_conduction_band_eV": 1.11}, {"charges": "-1/-2", "above_valence_band_eV": 5.01, "below_conduction_band_eV": 1.07}], "formation_energy_with_fermi_level_at_valence_band_top_eV": {"+4": 3.48, "+3": 3.61, "+2": 4.5, "+1": 5.97, "0": 7.22, "-1": 12.19, "-2": 17.2}, "formation_energy_with_fermi_level_in_mid_gap_eV": 7.22, "growth_for_these_energies": {"favours_the_defect": "most", "chemical_potentials_from_elements_at_0_K_eV": {"Ar": 0.0}, "in_equilibrium_with": ["elemental Ar"]}, "unpaired_electrons": {"+4": 0, "+3": 1, "+2": 0, "0": 0, "-1": 1, "-2": 0}, "capture_of_a_carrier": {"charge_before": 2, "captures": "electron", "zero_phonon_line_eV": 4.62, "relaxation_energy_eV": 3.81, "mean_phonon_energy_meV": null, "huang_rhys_factor": null, "classical_barrier_to_nonradiative_capture_eV": null, "emission_peak_if_radiative_eV": null, "emission_width_at_300_K_eV": null}}, "ground_state": {"method": "r²SCAN", "program": "our DFT code", "energy_above_hull_meV_per_atom": 20, "magnetic_order": "none"}, "notes_on_the_results": {"notes": ["Where this defect is positive or negative, the Ar atom itself probably stays neutral, and the carriers lie mostly on the host's atoms, so those levels aren't Ar's own. It wasn't tested whether the same distortion would hold them without the Ar, and no barrier to it was calculated.", "Aligned by the mean electrostatic potential, HSE06's valence-band top lies 0.71 eV below r²SCAN's, and its conduction-band bottom 0.47 eV above r²SCAN's, whose gap is 4.90 eV with the supercell's settings. These values leave out spin–orbit coupling, which narrows the ground state's gap by 0.05 eV. Unless it is said below, a deep level stays put while those edges move, so its depth changes by that edge's shift.", "With r²SCAN, VASP also relaxed the states that are stable or nearly so in a larger supercell, of 192 atoms whose images lie 14.3 Å apart, and corrected them likewise. That changed their energies by +0.17 eV at +4, +0.14 eV at +3, +0.07 eV at +2, −0.04 eV at +1, −0.10 eV at 0, −0.13 eV at −1 and −0.21 eV at −2. The results include those changes, while the structures, the relaxation that follows a capture and any other state's energy are the first cell's. Counting from the valence-band top, the first cell alone gave (+4/+3) at 0.15 eV; (+3/+2) at 0.97 eV; (+2/0) at 1.44 eV; (0/−1) at 5.00 eV; (−1/−2) at 5.09 eV.", "The level (+2/0) takes more than one electron at once (negative U), and there the charge +1 lies 0.11 eV higher.", "At a charge of 0, it has 3 Hf at 2.39 to 2.56 Å and 8 O at 2.40 to 2.79 Å, and one O atom has moved 1.2 Å away from it. At a charge of −1, with one unpaired electron and 77% of the atoms' spin on two Hf, it has 8 O at 2.41 to 2.84 Å and 3 Hf at 2.43 to 2.58 Å, and one O atom has moved 1.3 Å away from it. At a charge of +2, it has 4 Hf at 2.44 to 2.81 Å and 9 O at 2.46 to 2.93 Å, and one O atom has moved 1.9 Å away from it. At a charge of −2, it has 8 O at 2.40 to 2.83 Å and 3 Hf at 2.43 to 2.56 Å, and one O atom has moved 1.3 Å away from it. At a charge of +3, with one unpaired electron and 62% of the atoms' spin on two O, it has 3 Hf at 2.45 to 2.64 Å and 9 O at 2.57 to 2.89 Å, and one O atom has moved 2.4 Å away from it.", "At a charge of +2 the defect can capture an electron from the conduction-band bottom, which frees 4.62 eV. The atoms then rearrange, by 18.0 amu^½ Å in mass-weighted distance, and give 3.81 eV to phonons, so the emission peaks at 0.81 eV. Of that relaxation, 0.27 eV is the correction for the cell's size, mostly for the ions' polarisation beyond it. The motion and its forces are only those within the cell. An atom moves by 1.5 Å or more, so that distance is too long if a like site lies nearer. By the forces that set off that motion, the phonons' mean energy is 54 meV, and so the Huang–Rhys factor is 71. That makes the band 1.07 eV wide at half its height in the cold, and 1.21 eV at 300 K. The two states' parabolas cross 0.04 eV up, which is the classical barrier to capture without light. Any error in HSE06's gap passes into these energies. This capture is at the level (+2/+1), 1.46 eV above the valence-band top and 4.62 eV below the conduction-band bottom. That isn't among the levels above, since the state at a charge of +1 misses being stable by 0.11 eV where it comes nearest. In that state, with one unpaired electron and 86% of the atoms' spin on two O, it has 8 O at 2.40 to 2.82 Å and 3 Hf at 2.41 to 2.59 Å, and one O atom has moved 1.3 Å away from it. One pair of parabolas doesn't describe so long a move, so the phonons' energy, the Huang–Rhys factor and the barrier can't be trusted. By these energies so much of what the capture frees goes to phonons that it would hardly give light, so its peak and width are only for information. The electron is taken from its band's edge, though by this method it first traps itself in this crystal, by 0.36 eV, which would lower the zero-phonon line by as much. In our tests in GaN, this method's emission peaks were 0.15 to 0.9 eV too low.", "That near the valence-band top, and at so high a charge, (+4/+3) may not lie in the gap at all, given the error of the correction for the cell's size.", "The size correction reaches 2.1 eV in the first supercell, so the energy at a charge of +4 is less sure. The level (+4/+3) lies inside r²SCAN's own valence band, and would leave the gap if it moved with that edge to HSE06's. By this method, the last hole at a charge of +4 is bound hardly more deeply, if at all, than one that traps itself in the perfect crystal, which gains 0.57 eV with its self-interaction avoided. So it may belong or pass to the host, and that charge may not be stable. The charge −1 is stable by only 0.02 eV, which is within this method's error, so it may not be stable at all. Its structure at a charge of +4 isn't described here, and may differ by bonds that are broken or made. Each charge's spin was chosen at a k-point that splits degenerate levels, and in PBEsol unless another came close there, so a higher one may be the true one. Only its likeliest places were calculated, so a lower one may have been missed. At a charge of +3 it has pushed one O so far that it may have taken that atom's site, and left that atom as the interstitial. The two may then cost less apart. Only the nearest neighbours are listed, so longer bonds may be left out. HSE06 often makes so wide a gap too narrow, by a few tenths of an eV or, in the widest, by over 2 eV, so levels may lie further from one edge or both than is given, and one just inside the true gap may be missed. The edges' error also passes into the formation energies of charged states, and of those with a shallow or localised carrier.", "The functionals r²SCAN, HSE06 and DD-RSH-CAM agree that this defect can turn positive (a donor level) or negative (an acceptor level), but not on its charges: in r²SCAN it is stable at a charge of +4, +3, +2, 0, −1 and −2; in HSE06 and DD-RSH-CAM at +4, +3, +2, 0 and −2. A level counts here however deep it is, and needn't dope the crystal. Further charges may be stable in HSE06 and DD-RSH-CAM. Of the levels that can be compared, (+4/+3) differs most: r²SCAN, HSE06 and DD-RSH-CAM put it 2%, 7% and 16% of the way up their gaps, and differ by 14% of the gap. These results aren't independent: each hybrid starts from r²SCAN's structures and spins and tries no other charge, and r²SCAN takes HSE06's band edges.", "Across a series of dopants between the atoms in this crystal, r²SCAN and HSE06 mostly agree on the trend of the levels that both give as values. Among 16 dopants, 75 pairs of those levels have the same charges and lie at least 5% of the gap apart in some functional, and both put 74 of these pairs in the same order. That leaves out any level that one of them doesn't settle, on which they may agree less. On whether a dopant can turn positive, negative, both or neither anywhere in the gap, they agree for 17 of the 17 whose stable charges both give. DD-RSH-CAM has too few of those levels to be compared.", "The remaining notes are on the crystal's structure and ground state.", "The crystal lies 20 meV per atom above another structure of this formula, a measured one (COD 1528988) in space group P2_1/c."]}, "run_times": {"this_property": ["Our DFT code, r²SCAN single point (12 atoms, 96 k-points): 13 s on 4 vCPUs (AMD EPYC).", "Our DFT code, HSE06 single point with band energies (12 atoms, 36 k-points, bands at 10 k-points): 60 s on 16 vCPUs (AMD EPYC).", "Our DFT code, r²SCAN single point with band energies (12 atoms, 128 k-points, bands at 4 k-points): 17 s on 4 vCPUs (AMD EPYC).", "Our DFT code, r²SCAN DFPT Γ-point phonons, permittivity and Born charges with their ground state (12 atoms, 96 k-points, further k-points of its own for the field's response): 32 s on 16 vCPUs (AMD EPYC).", "pydefect, finite-size charge corrections, 41 runs: 2 to 3 s each on 4 vCPUs, summing to 87 s.", "Its runs, timed or not, include those on the perfect crystal, and any on an element, but not those behind its hull of competing phases."]}}